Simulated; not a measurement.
{"formula": "Sc2CF2", "space_group": "P-3m1", "property": "lattice thermal conductivity", "of": {"temperature_K": 600}, "method": {"name": "the phonons' Boltzmann equation with three-phonon, four-phonon and isotope scattering, and wave-like tunnelling between branches, on forces from r²SCAN+rVV10", "program": "The DFT code, phono3py 4.13 and FourPhonon 1.3, with our own scripts for the force constants", "known_error": "In our test of r²SCAN near 300 K on 7 crystals with such strongly damped phonons, it was typically a factor of 1.4 from the measured value, and mostly too low."}, "notes": ["The crystal is taken as perfectly ordered, and any mixing of its elements on one kind of site, as in a solid solution, would usually lower the conductivity, and greatly if their masses differ widely.", "The conductivity is a mean over directions, for the perfect lattice as it is at 0 K, whether or not that survives to this temperature.", "The force constants were fitted to the forces in 114 randomly displaced supercells, with Born charges found by perturbation theory with r²SCAN.", "The strongest bonds set the cubic forces' share, which says little of a loosely held atom.", "The carriers' medians are weighted by the heat that each mode carries, and that of the free path needn't be the product of the other two. These medians follow whichever modes still carry the heat, so more scattering can raise them.", "The carriers' speed along a direction is only its part that way, and the figures that name no direction are of the mean.", "Branches are counted from the lowest at each wavevector.", "The phonons' mesh has 2,601 wavevectors, and a listed mode's share of the heat is that of all its equivalent wavevectors together. The modes nearest Γ also stand for the longer waves that the mesh misses, so their shares, and those of the lowest frequencies, depend on the mesh.", "Tunnelling between branches is in the conductivity, and is left out of the shares of the heat and of the medians.", "The grains' walls are taken to scatter every phonon. The values by axis within one grain have the bulk crystal's tunnelling.", "Wavevectors q are in the reciprocal axes of the conventional cell.", "The remaining notes are on the crystal's structure and ground state.", "The gap in r²SCAN+rVV10 is typically 20 to 30% too narrow, by our tests."], "caution": "Some of these results are doubtful; see the notes after them.", "structure": {"cell": {"a": 3.302, "c": 6.435}, "sites": [["Sc", "2d", "1/3", "2/3", 0.1954], ["C", "1a", 0, 0, 0], ["F", "2d", "1/3", "2/3", 0.6367]], "relaxed_in": "r²SCAN+rVV10", "starting_structure": "a calculated one from the Open Quantum Materials Database"}, "values": {"conductivity_W_per_m_K": 5.0, "conductivity_by_axis_W_per_m_K": {"a": 6.3, "b": 6.3, "c": 2.6}, "isotopically_pure_conductivity_W_per_m_K": 5.0, "conductivity_in_100_nm_grains_W_per_m_K": 4.5, "conductivity_by_axis_within_one_100_nm_grain_W_per_m_K": {"a": 5.6, "b": 5.6, "c": 2.4}, "frequency_below_which_heat_is_carried_in_100_nm_grains_cm-1": {"50%": 140, "90%": 365}, "percent_of_heat_by_the_lowest_three_branches_in_100_nm_grains": 74, "lattice_thermal_diffusivity_mm2_per_s": 1.6, "isochoric_heat_capacity_MJ_per_m3_K": 3.21, "heat_carriers": {"median_free_path_nm": 5.7, "median_speed_km_per_s": 4.6, "median_lifetime_ps": 1.1, "percent_of_heat_capacity_that_carries_half_the_heat": 3.0}, "heat_carriers_along_the_best_direction": {"median_speed_km_per_s": 3.4, "median_lifetime_ps": 1.1, "percent_of_heat_capacity_that_carries_half_the_heat": 1.8}, "heat_carriers_along_the_worst_direction": {"median_speed_km_per_s": 2.4, "median_lifetime_ps": 1.0, "percent_of_heat_capacity_that_carries_half_the_heat": 1.8}, "frequency_below_which_heat_is_carried_cm-1": {"50%": 128, "90%": 321}, "percent_of_heat_by_frequency_cm-1": {"0 to 100": 37, "100 to 200": 38, "200 to 300": 13, "300 to 400": 3, "400 to 500": 2, "500 to 600": 3, "over 600": 2}, "percent_of_heat_by_branch": {"1": 28, "2": 28, "3": 21, "4": 4, "5": 4, "6": 1, "7 to 15": 14}, "modes_that_carry_the_most_heat": [{"branch": 2, "at": "q = (1/17, 0, 0)", "equivalent_wavevectors": 6, "frequency_cm-1": 34, "speed_km_per_s": 5.0, "lifetime_ps": 31, "percent_of_heat": 5.4}, {"branch": 3, "at": "q = (1/17, 0, 0)", "equivalent_wavevectors": 6, "frequency_cm-1": 56, "speed_km_per_s": 8.2, "lifetime_ps": 3.2, "percent_of_heat": 1.5}, {"branch": 1, "at": "q = (1/17, 0, 0)", "equivalent_wavevectors": 6, "frequency_cm-1": 32, "speed_km_per_s": 4.6, "lifetime_ps": 8.6, "percent_of_heat": 1.3}, {"branch": 3, "at": "q = (1/17, 1/17, 1/9)", "equivalent_wavevectors": 12, "frequency_cm-1": 105, "speed_km_per_s": 7.7, "lifetime_ps": 2.2, "percent_of_heat": 1.2}, {"branch": 2, "at": "q = (0, 1/17, 1/9)", "equivalent_wavevectors": 6, "frequency_cm-1": 47, "speed_km_per_s": 5.0, "lifetime_ps": 8.3, "percent_of_heat": 1.2}, {"branch": 3, "at": "q = (1/17, 0, 1/9)", "equivalent_wavevectors": 6, "frequency_cm-1": 70, "speed_km_per_s": 7.9, "lifetime_ps": 3.0, "percent_of_heat": 1.1}, {"branch": 3, "at": "q = (1/17, 1/17, 0)", "equivalent_wavevectors": 6, "frequency_cm-1": 96, "speed_km_per_s": 8.0, "lifetime_ps": 3.2, "percent_of_heat": 1.0}, {"branch": 2, "at": "q = (1/17, 1/17, 0)", "equivalent_wavevectors": 6, "frequency_cm-1": 60, "speed_km_per_s": 4.9, "lifetime_ps": 8.2, "percent_of_heat": 1.0}], "heat_capacity_weighted_anharmonic_linewidth_percent_of_frequency": 5.4, "cubic_forces_at_classical_thermal_displacements_percent_of_harmonic": 21, "four_phonon_percent_of_heat_carrying_phonons_scattering": 11, "tunnelling_percent_of_conductivity": 11}, "ground_state": {"method": "r²SCAN+rVV10", "program": "dft", "energy_above_hull_meV_per_atom": 0, "magnetic_order": "none"}, "notes_on_the_results": {"notes": ["The conductivity would be 14% higher without four-phonon scattering, and 6% lower in the relaxation-time approximation.", "Our own correction for the longest sound waves, which phono3py's mesh samples poorly, gives 6% of the conductivity.", "Tunnelling isn't calculated again for the mean values without four-phonon scattering, with one isotope of each element and in grains, but is held at 0.54 W/(m K).", "By the fitted force constants, the lowest optical mode at Γ is 192 cm⁻¹, moving the atoms mostly perpendicular to c, with 85% of its kinetic energy on Sc and 15% on F; and the lowest mode of the waves that double the cell, at A, is 72 cm⁻¹, moving the atoms mostly along c, with 70% of its kinetic energy on Sc and 20% on F.", "At 600 K its phonons are strongly damped. Heat then also shifts their frequencies, which is left out, and can change the value by a third or more.", "A separate calculation of its harmonic spectrum, by frozen waves, found no imaginary mode at its own wavevectors."]}, "run_times": {"this_property": ["Drawing of randomly displaced supercells: 2 s on 4 vCPUs (AMD EPYC).", "r²SCAN+rVV10 single point, 42 runs: from 5 s to 20 s (both of those: 30 atoms, 18 k-points) on 16 vCPUs, summing to 7.2 min.", "r²SCAN+rVV10 single point, 76 runs: from 8 s (20 atoms, 20 k-points) to 25 s (30 atoms, 15 k-points) on 4 vCPUs (AMD EPYC), summing to 19 min.", "r²SCAN DFPT permittivity and Born charges with their ground state (5 atoms, 288 k-points, further k-points of its own for the field's response): 26 s on 4 vCPUs (AMD EPYC).", "phono3py and FourPhonon, phonon Boltzmann transport with three-phonon scattering and randomly sampled four-phonon processes, after a fit of force constants to given forces (5 atoms, 2,601 three-phonon q-points): 3.7 min on 16 vCPUs (AMD EPYC).", "Together these used 4.2 vCPU-hours."]}}